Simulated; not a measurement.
{"formula": "YV6Ge6", "space_group": "Immm", "property": "plasma frequency and Fermi velocity", "method": {"name": "r²SCAN", "program": "The DFT code and BoltzTraP2 26.3.1", "known_error": "In our tests on 28 metals, its plasma frequencies missed the measured ones by 13% in the median and were mostly too high, most of all in the magnets Fe and FeSn, at 1.7 and 2.6 times the measured."}, "notes": ["BoltzTraP2 interpolated the bands from 450 irreducible k-points. The sums over the Fermi surface are at 300 K, without spin–orbit coupling. The plasma frequency is Drude's, unscreened. All electrons are taken to have one mean free path λ, which isn't calculated. Correlations that make electrons heavier are left out."], "structure": {"cell": {"a": 5.228, "b": 8.422, "c": 9.05}, "sites": [["Y", "2a", 0, 0, 0], ["V", "4h", 0, 0.2459, 0.5], ["V", "8k", 0.25, 0.25, 0.25], ["Ge", "4g", 0, 0.3425, 0], ["Ge", "4i", 0, 0, 0.3333], ["Ge", "4j", 0.5, 0, 0.1646]], "relaxed_in": "r²SCAN", "starting_structure": "a calculated one from the Alexandria database"}, "values": {"plasma_frequency_eV": 2.47, "rms_fermi_velocity_1e5_m_per_s": 3.34, "resistivity_times_mean_free_path_1e-16_ohm_m2": 28.1, "lowest_plasma_frequency_eV": 1.96, "highest_plasma_frequency_eV": 2.85, "resistivity_times_mean_free_path_along_best_axis_1e-16_ohm_m2": 21.4, "resistivity_times_mean_free_path_along_worst_axis_1e-16_ohm_m2": 40.0}, "ground_state": {"method": "r²SCAN", "program": "dft", "energy_above_hull_meV_per_atom": 7, "magnetic_order": "none"}, "notes_on_the_results": {"notes": ["The plasma frequency is 2.85 eV along a, 2.51 along c and 1.96 along b, with a root mean square of 2.47. On their own k-mesh, these sums have 0.32 states per eV and atom at the Fermi level.", "The resistivity times λ is 21.4 × 10⁻¹⁶ Ω m² along a, 28.7 along c and 40.0 along b, with a harmonic mean of 28.1.", "The remaining notes are on the crystal's structure and ground state.", "Another structure of this formula, one built by analogy with a form of YMn₆Ge₆, in space group P6/mmm, lies 7 meV per atom below the crystal."]}, "run_times": {"this_property": ["r²SCAN single point with band energies, 5 runs (13 atoms, 256 k-points): from 10 s (bands at 71 k-points) to 26 s (bands at 320 k-points) on 16 vCPUs (AMD EPYC), summing to 99 s.", "BoltzTraP2, band interpolation and Boltzmann transport, 3 runs (13 atoms, 7 bands): from 3 s (71 irreducible k-points) to 4 s (450 irreducible k-points) on 4 vCPUs (AMD EPYC), summing to 11 s.", "Together these used 27 vCPU-minutes."]}}